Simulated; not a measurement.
{"formula": "SrCuInS3", "space_group": "P2_1/m", "property": "point defect", "of": {"defect": "Li on Sr's site"}, "method": {"name": "HSE06 supercell at one k-point, with the atoms held where r²SCAN left them after a search in PBEsol, and corrected for its size", "program": "VASP 6.6.1, with our DFT code for the band gap and the permittivities, and pydefect 0.10.1 for the correction"}, "notes": ["Charges from +1 to −1 were calculated, in a supercell of 48 atoms whose images lie 10.2 Å apart. There, at one mean-value k-point, away from Γ, VASP relaxed ten defect structures with PBEsol, and then, with r²SCAN, the best at each charge that the defect held. A relaxation stops, often at its first step in the second functional, once it is predicted to gain under 4 meV more in the first or 8 meV in the second, and that gain is counted. One that runs out of steps may have up to 50 meV left. The size correction (after Kumagai and Oba) uses a static permittivity of 12 to 21 by axis.", "Only the nearest neighbours are listed, so longer bonds may be left out.", "The remaining notes are on the crystal's structure and ground state.", "r²SCAN puts Cu's and Ag's filled d levels too high, so such a compound's gap is typically 0.6 to 1.1 eV too narrow, and can close."], "caution": "Some of these results are doubtful; see the notes after them.", "structure": {"cell": {"a": 8.117, "b": 3.914, "c": 8.478, "beta": 104.28}, "sites": [["Sr", "2e", 0.1881, 0.25, 0.2435], ["Cu", "2e", 0.0696, 0.25, 0.5795], ["In", "2e", 0.667, 0.25, 0.1561], ["S", "2e", 0.1117, 0.25, 0.8631], ["S", "2e", 0.56, 0.25, 0.8422], ["S", "2e", 0.7754, 0.25, 0.4702]], "relaxed_in": "r²SCAN", "starting_structure": "a calculated one from the Open Quantum Materials Database"}, "values": {"host_band_gap_eV": 1.67, "stable_charges": [0, -1], "transition_levels": [{"charges": "0/-1", "above_valence_band_eV": null, "below_conduction_band_eV": null}]}, "ground_state": {"method": "r²SCAN", "program": "our DFT code", "energy_above_hull_meV_per_atom": 48, "magnetic_order": "none"}, "notes_on_the_results": {"notes": ["VASP then ran HSE06 on two of the defect's structures and on the perfect cell, with the atoms held. Those are the states that were stable in r²SCAN or might become so, and the hybrid hasn't tested any other charge. The valence-band top is the perfect cell's highest level, moved by r²SCAN's step from its k-point to the true top, and the gap of 1.7 eV is HSE06's by our DFT code.", "A carrier that is widely spread in r²SCAN isn't shown to be localised in the hybrid. In so small a cell its exchange with itself and the size correction then make its level too deep, so that isn't settled. In our tests such acceptors came out 0.15 to 0.35 eV deeper than measured.", "As the Fermi level rises through the gap, the defect's charge goes from 0 to −1. (0/−1) isn't settled, and came out 0.14 eV above the valence-band top and 1.52 eV below the conduction-band bottom. No positive state was found to be stable in the gap.", "Counting from the valence-band top, the study from r²SCAN's energies, in the same gap, has (0/−1) not settled.", "At a charge of −1, it has 5 S at 2.62 to 3.19 Å and 1 Cu at 3.06 Å, where Sr had 7 S at 3.05 to 3.13 Å and 3 Cu at 3.22 to 3.46 Å (of which 2 Cu are now 4.02 Å away and 3 S are now 4.49 to 4.52 Å away), and lies 1.7 Å off the site. At a charge of 0, with one unpaired electron and 64% of the atoms' spin on three Cu and two S, it has 3 S at 2.44 to 2.62 Å and 2 Cu at 3.63 Å, where Sr had 7 S at 3.05 to 3.13 Å and 3 Cu at 3.22 to 3.46 Å (of which 1 Cu is now 3.56 Å away and 4 S are now 3.35 to 3.76 Å away), and lies 0.9 Å off the site.", "At a charge of 0 the structure wasn't relaxed in the hybrid, and may spread the hole too far in so polar a crystal, so its level may be deeper."], "on_the_method": {"known_error": "Only two deep acceptors' levels were checked, which were 0.06 and 0.13 eV deeper than measured."}}, "run_times": {"this_property": ["Our DFT code, r²SCAN single point (12 atoms, 36 k-points): 11 s on 4 vCPUs (Intel Xeon).", "Our DFT code, HSE06 single point with band energies (12 atoms, 70 k-points, bands at 1 k-point): 97 s on 16 vCPUs (AMD EPYC).", "Our DFT code, r²SCAN single point with band energies (12 atoms, 72 k-points, bands at 4 k-points): 20 s on 4 vCPUs (Intel Xeon).", "Our DFT code, r²SCAN DFPT Γ-point phonons, permittivity and Born charges with their ground state (12 atoms, 80 k-points, further k-points of its own for the field's response): 91 s on 16 vCPUs (Intel Xeon).", "pydefect, finite-size charge corrections, 20 runs: 1 to 3 s each on 4 vCPUs, summing to 46 s.", "Its runs, timed or not, include those on the perfect crystal, and the semilocal search for the defect's structures."]}}